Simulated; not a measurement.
{"formula": "W", "space_group": "Im-3m", "property": "sound speeds, the Debye temperature, and rough estimates of the thermal conductivity", "method": {"name": "Christoffel's equation for sound, starting from the crystal as relaxed in r²SCAN+D4", "program": "dft", "run_in": "r²SCAN+D4", "by_quantity": ["Debye temperature, longitudinal speed of sound, transverse speed of sound: r²SCAN+D4, from the elastic constants"], "in_general": "The elastic constants, from strained cells in the ground state's own method, give the speeds and the Debye temperature. Cahill's model gives the conductivity of a glass, and Slack's formula a rough one for the crystal, with no scattering calculated and the anharmonicity guessed from Poisson's ratio. In our test on 51 measured crystals, with r²SCAN's elastic constants, Slack's was typically off by a factor of 2.6, either way. The ground state's own program gives the stresses. Our own scripts fit the elastic constants to them, and apply the published formulas."}, "values": {"longitudinal_sound_speed_of_a_polycrystal_in_km/s": 5.32, "shear_sound_speed_of_a_polycrystal_in_km/s": 2.92, "Debye_mean_of_the_sound_speeds_in_km/s": 3.26, "highest_sound_speed_in_any_direction_in_km/s": 5.41, "lowest_sound_speed_in_any_direction_in_km/s": 2.84, "acoustic_impedance_of_a_polycrystal_in_MRayl": 102.7, "Debye_temperature_from_the_elastic_constants_in_K": 386, "least_lattice_thermal_conductivity_at_300_K_by_Cahill's_model_in_W/(m_K)": 0.88, "lattice_thermal_conductivity_at_300_K_by_Slack's_formula_in_W/(m_K)": null}, "structure": {"cell": {"a": 3.163}, "sites": [["W", "2a", 0, 0, 0]], "relaxed_in": "r²SCAN+D4", "starting_structure": "a measured one from the Crystallography Open Database"}, "notes_on_the_results": {"notes": ["Sound, from the elastic constants by the DFT code's r²SCAN+D4: in a polycrystal 5.32 km/s lengthwise and 2.92 in shear, from a bulk modulus of 326 GPa, a shear modulus of 165 GPa and a density of 19.30 g/cm³. Its acoustic impedance is 102.7 MRayl.", "The three waves' speeds in km/s are 5.41, 2.84 and 2.84 along a. Over all directions they range from 2.84 to 5.41.", "Debye temperature: 386 K, from a mean speed of 3.26 km/s, which is over the single crystal's directions and weights the slowest waves most.", "Cahill's model gives 0.88 W/(m K) at 300 K for the conductivity that its lattice would have as a glass, which is roughly the least that it could have.", "In r²SCAN+D4 it is a metal, whose electrons carry and scatter heat, so Slack's estimate is left out.", "A scan of these strained cells with the program dftd4 found no sharp step in D4."]}, "run_times": {"this_calculation": ["r²SCAN+D4 relaxation in a fixed cell for the elastic constants, 2 runs (1 atom, 30×30×30 k-mesh, 1 step): 6 to 11 s each on 16 vCPUs (AMD EPYC).", "r²SCAN+D4 relaxation in a fixed cell for the elastic constants (1 atom, 30×30×30 k-mesh, 1 step): 4 s on 4 vCPUs (AMD EPYC).", "dftd4, D4 dispersion coefficients under strain (1 atom): 1 s on 4 vCPUs (AMD EPYC).", "Together these used 4.9 vCPU-minutes."]}}